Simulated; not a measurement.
{"title": "Diffusion of Si through θ-TaN, by Ta vacancies", "series": ["Guests in θ-TaN, on the Ta site", "Si in conducting nitrides, on a metal's site"], "method": "Plane-wave PAW DFT in our DFT code, in a neutral periodic cell of the ideal crystal, of fixed size, at 0 K, with no zero-point energy or spin–orbit coupling. The learned potential PET-OMat-S 1.0 proposed starting structures, and gives none of the values. r²SCAN relaxed them with quicker settings: a 2×2×2 k-mesh, a smearing of 0.2 eV, coarser grids, larger cores for a host's late metals, and plane waves that fade out around 390 eV. r²SCAN's energies are single points at those structures, on a 6×6×6 mesh (interpolated from a coarser one) with that cutoff at 510 eV and a search for lower electronic and magnetic states, and are extrapolated from a smearing of 0.1 eV to none. PBEsol, RPBE and optB86b-vdW gave single points on the coarse mesh, with spin only where r²SCAN has moments and with those structures stretched to each one's own lattice, and take r²SCAN's correction for the mesh. HSE06 did likewise at r²SCAN's lattice, for r²SCAN's lowest form and highest saddle alone, though a hybrid on so coarse a mesh is unreliable in a conductor. Tantalum has 13 valence electrons.", "search": "The potential found 8 forms and tried 65 paths between them. r²SCAN then made 13 relaxations, screened the saddles that could matter by single points, and made 13 climbing-image elastic bands, from bent starts. No saddle's vibrations were calculated. The search allows one vacancy, within 5.2 Å of the guest, and at most one host atom on a wrong site, so it leaves out clusters of vacancies. This is diffusion through the perfect lattice, while in a real film grain boundaries are often much faster.", "definitions": "The migration barrier is the highest saddle of the lowest path found on which the guest can travel without end, over the defect's lowest form. The pair has to travel as a whole, so the vacancy must also get round the guest, or leave it and come back. A binding energy is positive where the two attract. The activation energies are the highest saddle over the lone guest on its site, with and without the cost of making the vacancy, and hold at low temperature while few guests are paired. But where a vacancy costs less than the binding energy, most guests on these sites are paired in equilibrium, so the one with equilibrium vacancies counts from the pair, and equals the migration barrier. Clusters aren't allowed for. A guest that prefers another sort of site has to pay that difference too. A removed host atom goes to a reservoir at either of two limits. Each is where the host meets that pure element (body-centred cubic Ta; N₂ gas) or, if that comes first, where the other element's vacancies cost nothing. Each method has its own limits, which are named as in r²SCAN. These are outer bounds, which ignore antisites, the host's other compounds and any that the guest would form. A relaxation volume is by how much the defect would swell the crystal at a fixed shape (which the bulk modulus also assumes), and directions are on the conventional cell's three axes.", "known_errors": "Against measurements, the main method's activation energies with equilibrium vacancies, taken at a pure element's chemical potential or midway between the two and not at these records' narrower limits, were 51% off on average (2.25 eV, and at worst 101% too high, for Mo in MoSi₂) for 10 cases in TiC, ZrC, NbC, NiAl, MoSi₂, TiSi₂, CoSi₂ and TiN, and 9 were too high. That misses our mark for the values. The other functionals erred alike. The cell's size and the search's limits explain a part. The rest, which wasn't tested, is probably that real samples are off stoichiometry, and diffuse by clusters of defects or along boundaries. So diffusion in a real film may be many decades faster. The barrier wasn't checked apart from the other terms. In tests, a final mesh 1.6 times as dense moved 9 barriers by 0.01 eV on average (0.4% of their size, and 0.03 eV at most), and 21 vacancies' formation energies by 0.03 eV on average (1.4% of their size, and 0.13 eV at most). Cells of twice the size moved 14 barriers by 0.09 eV on average (3.0% of their size, and 0.39 eV at most), and 12 vacancies' formation energies by 0.07 eV on average (2.3% of their size, and 0.29 eV at most). VASP in our DFT code's place moved 7 barriers by 0.01 eV on average (0.3% of their size, and 0.02 eV at most), and 4 vacancies' formation energies by 0.01 eV on average (0.3% of their size, and 0.02 eV at most). The search can miss a lower path or form. Of 53 routes that a test searched again, twice as hard and with other potentials, 4 ended with a saddle or a resting form over 0.1 eV lower, and 2 with one that much higher, by up to 23% of the barrier. Binding energies are less sure in proportion. The denser mesh moved 7 of them by 0.03 eV on average (9% of their size, and 0.06 eV at most), and the larger cells moved 10 by 0.04 eV (10%, and 0.14 eV at most).", "doubts": ["Some of these results are doubtful; see the notes after them."], "host": {"name": "θ-TaN", "structure": "WC type", "space_group": "P-6m2 (187)", "r²SCAN lattice constants, Å": [2.936, 2.936, 2.885], "r²SCAN bulk modulus, GPa": 357, "supercell": "128 sites, at least 11.54 Å from their images", "formation energy, eV per atom": {"r²SCAN": -1.33, "PBEsol": -1.33, "RPBE": -0.94, "optB86b-vdW": -1.33}, "r²SCAN mean Bader charges, e": {"Ta": 1.66, "N": -1.66}, "r²SCAN chemical potentials, in eV from the pure elements'": {"Ta-rich": {"Ta": 0.0, "N": -2.65}, "N-rich": {"Ta": -2.65, "N": 0.0}}}, "values": {"migration barrier, eV": {"r²SCAN": 3.79, "PBEsol": 3.68, "RPBE": 3.4, "optB86b-vdW": 3.69, "HSE06": 3.67}, "vacancy's formation energy, eV": {"against pure Ta": {"r²SCAN": 3.66, "PBEsol": 3.68, "RPBE": 3.01, "optB86b-vdW": 3.66}, "Ta-rich": {"r²SCAN": 3.66, "PBEsol": 3.68, "RPBE": 3.01, "optB86b-vdW": 3.66}, "N-rich": {"r²SCAN": 1.0, "PBEsol": 1.01, "RPBE": 1.12, "optB86b-vdW": 0.99}}, "activation energy with equilibrium vacancies, eV": {"Ta-rich": {"r²SCAN": 6.22, "PBEsol": 6.44, "RPBE": 5.46, "optB86b-vdW": 6.32}, "N-rich": {"r²SCAN": 3.79, "PBEsol": 3.77, "RPBE": 3.57, "optB86b-vdW": 3.69}}, "binding energy of the lowest pair, eV": {"r²SCAN": 1.22, "PBEsol": 0.92, "RPBE": 0.95, "optB86b-vdW": 1.03}, "activation energy at a fixed concentration of vacancies, eV": {"r²SCAN": 2.57, "PBEsol": 2.76, "RPBE": 2.45, "optB86b-vdW": 2.66}, "r²SCAN binding energy of a pair 5.09 Å apart, partly with the quicker settings, eV": -0.11, "the path's highest hop that moves the guest": {"in which": "an atom of Ta moves 2.89 Å and the guest moves 1.45 Å", "its top over the lowest pair, eV": {"r²SCAN": 3.79, "PBEsol": 3.69, "RPBE": 3.4, "optB86b-vdW": 3.69, "HSE06": 3.67}}, "directions": "That barrier is for travel within the (0 0 1) plane or any equivalent. A vacancy that goes further than 5.2 Å from the guest wasn't tried, and might open more directions at that barrier.", "migration barrier in all three dimensions (an upper bound), eV": {"r²SCAN": 4.58, "PBEsol": 4.78, "RPBE": 4.31, "optB86b-vdW": 4.72}, "agreement": "r²SCAN, PBEsol, RPBE and optB86b-vdW put the migration barrier from 3.40 to 3.79 eV, a spread of 10% of r²SCAN's value."}, "rates": {"about": "Each is log₁₀ of a rate in s⁻¹, as ν exp(−E/kT) with that functional's energy. ν is 3.2 THz, the frequency in a sine-shaped well of the limiting hop's r²SCAN height, length and mass. That leaves out the entropy and the number of equivalent hops, which can add two or more decades, and an error of 0.1 eV is 0.75 decades at 400 °C.", "one pair's passages over the highest saddle": {"100 °C": {"r²SCAN": -38.6, "PBEsol": -37.2, "RPBE": -33.4, "optB86b-vdW": -37.3}, "400 °C": {"r²SCAN": -15.8, "PBEsol": -15.1, "RPBE": -12.9, "optB86b-vdW": -15.1}, "800 °C": {"r²SCAN": -5.3, "PBEsol": -4.8, "RPBE": -3.4, "optB86b-vdW": -4.8}}}, "the lowest form, in r²SCAN": {"form": "The guest lies off the sites, 1.02 Å from the nearest. Empty sites: Ta (1.0 Å from the guest), Ta (1.9 Å from the guest).", "guest's nearest atoms' distances, Å": {"N": [1.77, 1.77, 1.77]}, "guest's Bader charge, e": 2.43, "guest's Bader volume, Å³": 7.2, "guest's moment, μB": -0.01, "relaxation volume, Å³": -4.8, "atoms around the guest (x y z from it, Å)": "N 1.48 -0.86 -0.46; N -1.48 -0.86 -0.46; N 0.00 1.71 -0.47; Ta -1.44 2.51 1.03; Ta -2.89 -0.01 1.03; Ta 1.44 2.51 1.03; Ta 2.89 -0.01 1.03; Ta 1.46 -2.50 1.03; Ta -1.46 -2.50 1.03; N 0.00 1.77 2.54; N -1.54 -0.89 2.54; N 1.54 -0.89 2.54; N -2.91 1.68 -0.44; N 2.91 1.68 -0.44; N 0.00 -3.36 -0.44; Ta -1.44 2.53 -1.89; Ta 1.44 2.53 -1.89; Ta -2.91 -0.02 -1.89; Ta 2.91 -0.02 -1.89; Ta -1.47 -2.51 -1.89; Ta 1.47 -2.51 -1.89"}, "the highest saddle, in r²SCAN": {"on a hop in which": "an atom of Ta moves 2.89 Å and the guest moves 1.45 Å", "guest's nearest atoms' distances, Å": {"N": [1.96, 1.97, 2.32, 2.33, 2.49]}, "guest's Bader charge, e": 1.13, "guest's Bader volume, Å³": 10.8, "guest's moment, μB": 0.0, "relaxation volume, Å³": -1.0, "atoms around the guest (x y z from it, Å)": "N -1.44 -0.49 1.25; N 1.44 -0.49 1.25; N -1.49 -0.52 -1.70; N 1.50 -0.52 -1.70; N 0.00 1.99 1.50; Ta -1.46 -2.19 -0.22; Ta 1.46 -2.19 -0.22; Ta 0.00 0.34 2.73; N 0.00 2.00 -1.92; Ta 0.00 2.88 -0.21; Ta -2.89 0.41 -0.23; Ta 2.90 0.41 -0.23; Ta 0.00 0.33 -3.10; N 0.00 -3.06 1.22; N 0.00 -3.06 -1.64"}, "path": {"about": "Energies here are r²SCAN's with the quicker settings, over form A, which is the lowest with the final ones. These hops can be repeated without end, and each round advances the guest by 2.94 Å along [0 1 0] on average.", "forms": {"A": {"energy, eV": 0.0, "form": "The guest lies off the sites, 1.02 Å from the nearest. Empty sites: Ta (1.0 Å from the guest), Ta (1.9 Å from the guest)."}, "B": {"energy, eV": 0.57, "form": "The guest lies off the sites, 1.47 Å from the nearest. Empty sites: Ta (1.5 Å from the guest), Ta (1.5 Å from the guest)."}, "C": {"energy, eV": 0.99, "form": "The guest is on a site of Ta, 0.44 Å from its centre. Empty site: Ta (3.3 Å from the guest)."}, "D": {"energy, eV": 2.25, "form": "The guest is on a site of Ta, 0.66 Å from its centre. Empty or shared sites: Ta (3.5 Å from the guest), Ta (3.5 Å from the guest). An atom of Ta (2.4 Å from the guest) lies off the sites, 2.19 Å from an atom of N."}}, "hops": [{"from": "B", "to": "C", "in which": "an atom of Ta moves 2.89 Å and the guest moves 1.45 Å", "top, eV": 3.87}, {"from": "C", "to": "D", "in which": "an atom of Ta moves 1.64 Å", "top, eV": 2.36}, {"from": "D", "to": "C", "in which": "an atom of Ta moves 1.64 Å", "top, eV": 2.36}, {"from": "C", "to": "B", "in which": "an atom of Ta moves 2.89 Å and the guest moves 1.45 Å", "top, eV": 3.87}]}, "notes_on_the_results": {"doubts": ["The final run for another saddle fell 0.13 eV into another electronic or magnetic state, and the atoms weren't relaxed again."]}, "run_times": ["r²SCAN relaxation of the perfect supercell, in our DFT code (128 atoms): 56 s on 16 vCPUs (AMD EPYC).", "r²SCAN single points at the full cutoff, on the fine mesh with a search for lower electronic states, and on the coarse mesh, in our DFT code, 7 runs (127 to 128 atoms): 532 to 3,153 s each on 16 vCPUs (AMD EPYC).", "single points in PBEsol, RPBE, optB86b-vdW, in our DFT code, 4 runs (127 to 128 atoms): 117 to 10,143 s each on 8 vCPUs (AMD EPYC).", "relaxations of a reference crystal or molecule in each functional, in our DFT code, 8 runs (1 to 8 atoms): 5 to 23 s each on 8 vCPUs (AMD EPYC).", "a search for forms and paths with the learned potential PET-OMat-S 1.0, which only proposes structures (127 atoms): 804 s on 8 vCPUs (Intel Xeon).", "a stretch of the search for the lowest path, which is many r²SCAN relaxations and elastic bands, in our DFT code, 3 runs (127 atoms): 371 to 4,076 s each on 16 vCPUs (AMD EPYC).", "single points in HSE06, in our DFT code (127 atoms): 168 s on one H200.", "a search for single sites' forms with the learned potential PET-OMat-S 1.0, which only proposes structures, 2 runs (127 to 128 atoms): 96 to 508 s each on 4 vCPUs (AMD EPYC).", "r²SCAN relaxations of one site, in our DFT code, 2 runs (127 to 128 atoms): 99 to 174 s each on 8 vCPUs (AMD EPYC)."]}